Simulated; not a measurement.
{"formula": "Mg6ZnMnO8", "space_group": "P4/mmm", "property": "band gap and magnetic moments under pressure", "method": {"name": "r²SCAN+U (U = 1.7 eV on Mn), from cells of slightly less and more volume with the shape and atoms relaxed, at 0 K", "program": "dft", "known_error": "In our tests of r²SCAN on nine mostly stiff crystals without moments, the gap's dE/d ln V was on average 1.0 eV from the measured one and its dE/dP 7 meV per GPa, though a soft crystal's error per GPa can be many times that, and those tests say nothing of a magnet's slopes."}, "notes": ["The remaining notes are on the crystal's structure and ground state.", "In our tests on oxides of divalent Mn or Ni, the gap in r²SCAN with a U was mostly too narrow, by up to 1.8 eV.", "r²SCAN+U can choose the wrong magnetic order, or give one to a crystal that really has none."], "structure": {"cell": {"a": 4.253, "c": 8.5}, "sites": [["Mg", "1a", 0, 0, 0], ["Mg", "1c", 0.5, 0.5, 0], ["Mg", "4i", 0, 0.5, 0.2478], ["Zn", "1b", 0, 0, 0.5], ["Mn", "1d", 0.5, 0.5, 0.5], ["O", "2e", 0, 0.5, 0.5], ["O", "2f", 0, 0.5, 0], ["O", "2g", 0, 0, 0.2476], ["O", "2h", 0.5, 0.5, 0.2419]], "relaxed_in": "r²SCAN+U (U = 1.7 eV on Mn)", "starting_structure": "a calculated one from the Materials Project"}, "values": {"gap_slope_with_pressure_meV_per_GPa": 19.2, "gap_slope_with_log_volume_eV": -3.22, "least_direct_gap_slope_with_log_volume_eV": null, "log_moment_slope_with_log_volume": 0.08, "hydrostatic_bulk_modulus_GPa": 168}, "ground_state": {"method": "r²SCAN+U", "program": "dft", "energy_above_hull_meV_per_atom": 27, "band_gap_eV": 2.37, "magnetic_order": "antiferromagnetic"}, "notes_on_the_results": {"notes": ["With 2% less and more volume (steps of 0.02 in ln V), and the shape and atoms relaxed, in the same magnetic order, the pressure changes by +3.50 and −3.22 GPa, which is a bulk modulus of 168 GPa. Each 1% of volume changes a by 0.33% and c by 0.33%.", "The r²SCAN+U gap changes by +66 meV when squeezed and by −63 meV when stretched, so dE/d ln V is −3.22 eV and dE/dP is 19.2 meV per GPa.", "The least direct gap is given no slope, since the cell folds the bands of a smaller one.", "The integral of the spin density's size, which is 0.30 μB per atom, changes by −0.17% when squeezed and by +0.16% when stretched, so d ln m/d ln V is 0.08."]}, "run_times": {"this_property": ["r²SCAN+U relaxation in a fixed cell, 5 runs (32 atoms, 108 k-points, spin-polarised): from 12 s to 19 s (both of those: 1 step) on 16 vCPUs (AMD EPYC), summing to 85 s.", "r²SCAN+U single point with band energies, 3 runs (32 atoms, 108 k-points, bands at 16 k-points, spin-polarised): 11 to 29 s each on 16 vCPUs, summing to 58 s.", "Together these used 38 vCPU-minutes."]}}